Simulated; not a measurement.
{"formula": "TlSrUCl6", "space_group": "P-31c", "property": "orbital make-up of the electronic states", "method": {"name": "r²SCAN+U (U = 1 eV on uranium), with Löwdin's projections of the states", "program": "dft", "known_error": "We haven't tested it with a U on an f shell, and without a U another choice of orbitals often changes a share by 10 to 60% of itself, and typically moves a centre by 0.1 eV, or by 0.3 for an early metal's d and 0.7 for a metal's p."}, "notes": ["The DFT code projects the states on free atoms' orbitals, made orthogonal by Löwdin's method, and our own script averages over energy, so counts and shares are approximate.", "A shell's centre is the mean energy of the middle 80% of its filled states, over all its element's atoms, and its marks are the means around their 10% and 90% points. Its count includes its share of the bonds, so a formally empty shell has one too.", "Energies are from the valence-band top, and states are counted down to −12 eV, or −17 for Tl 6s, Tl 6p, U 6d and Cl 3p. A shell may have gaps between its marks, so its centre is a mean and needn't be a level. Weight in a distant band can pull a mark far out, and the centre too.", "The U lowers the filled states of the shell that it acts on and raises the empty ones, so these figures depend on its size.", "In reality the 5f states of U are much changed by spin–orbit coupling and by correlation, which are left out, so their figures are only a rough guide.", "The shares of the highest filled and the lowest empty state are means over any states that are degenerate with them. Those within 0.3 eV can differ, since a flatter band nearby can outweigh that state.", "The rest of the states lies in shells that aren't named, such as most elements' outer s, or in no orbital, as between the atoms. Most metals' empty p shells aren't projected on, so their neighbours' counts and shares take in part of that weight.", "The empty d shell of Sr is projected on for the shares, and not for the counts.", "The d shells of Sr and U are wide enough to take in part of the neighbours' states, so their weight in the filled states can be too high.", "These states are calculated without spin–orbit coupling, which would split Tl 6p.", "The remaining notes are on the crystal's structure and ground state.", "The ground state's moments on uranium are the spins alone, without the orbital moments that spin–orbit coupling brings. The real moments on uranium, and their order, may be quite different, or they may vanish.", "In our tests on UO₂, CeO₂ and CeF₃, the gap in r²SCAN+U was about 1 to 3 eV too narrow (against the measured gaps in Chen and Kaltsoyannis, J. Phys. Chem. C 126, 11426, 2022; Lukens et al., Chemical Science, 2023; and Itoh et al., Journal of Luminescence, 2009).", "With spin–orbit coupling a gap in r²SCAN+U is usually too narrow, so it needn't be nearer the real one than the gap without.", "r²SCAN+U can choose the wrong magnetic order, or give one to a crystal that really has none."], "caution": "The crystal's structure or ground state is in some doubt; see the notes after the results.", "structure": {"cell": {"a": 7.501, "c": 13.031}, "sites": [["Tl", "2b", 0, 0, 0], ["Sr", "2c", "1/3", "2/3", 0.25], ["U", "2d", "2/3", "1/3", 0.25], ["Cl", "12i", 0.0122, 0.3715, 0.6323]], "relaxed_in": "r²SCAN+U (U = 1 eV on uranium)", "starting_structure": "a calculated one from the Alexandria database"}, "values": {"filled_shells": {"Tl 6s": {"electrons_per_atom": 2.0, "centre_eV": -5.17, "lower_mark_eV": -6.3, "upper_mark_eV": -2.8}, "Tl 6p": {"electrons_per_atom": 0.6, "centre_eV": null, "lower_mark_eV": null, "upper_mark_eV": -3.8}, "U 6d": {"electrons_per_atom": 1.6, "centre_eV": null, "lower_mark_eV": null, "upper_mark_eV": -3.9}, "U 5f": {"electrons_per_atom": 3.2, "centre_eV": -0.06, "lower_mark_eV": -2.1, "upper_mark_eV": 0.0}, "Cl 3p": {"electrons_per_atom": 5.5, "centre_eV": -4.05, "lower_mark_eV": -4.9, "upper_mark_eV": -3.4}}, "shares_within_0.3_eV_of_the_valence_band_top_percent": {"U 5f": 96, "Cl 3p": 3}, "shares_within_0.3_eV_of_the_conduction_band_bottom_percent": {"U 5f": 58, "Tl 6p": 15, "U 6d": 15, "Sr 4d": 4, "Cl 3p": 3, "the rest": 5}, "shares_of_the_highest_filled_state_percent": {"U 5f": 95, "Cl 3p": 4}, "shares_of_the_lowest_empty_state_percent": {"U 6d": 39, "Tl 6p": 29, "U 5f": 18, "Sr 4d": 8, "Cl 3p": 3, "the rest": 4}, "other_spins_edge_below_the_valence_band_top_eV": 2.49, "other_spins_edge_above_the_conduction_band_bottom_eV": 0.19, "top_and_bottom_have_opposite_spins": false}, "ground_state": {"method": "r²SCAN+U", "program": "dft", "energy_above_hull_meV_per_atom": 63, "magnetic_order": "ferromagnetic", "kind_of_order_is_decided_in_this_method": false}, "notes_on_the_results": {"notes": ["Part of Tl 6p lies far down, among the s bands, which pull its lower mark down to −16.0 eV, and can pull its centre too, which comes out at −6.30 eV, so neither is given as a value.", "Part of U 6d lies far down, among the s bands, which pull its lower mark down to −16.2 eV, and can pull its centre too, which comes out at −6.42 eV, so neither is given as a value.", "The remaining notes are on the crystal's structure and ground state.", "The magnetic order is undecided, since the lowest states are too close to rank with confidence. The spins lie 7.5 Å or more apart and hardly couple, so they would be paramagnetic at all but the lowest temperatures.", "The gap depends on the order: in r²SCAN+U and on the same k-points, another state, with opposed spins and no net moment, has a gap that is 0.07 eV wider.", "The electrons with a U may settle in several states, and this is the lowest that a search found in this cell."]}, "run_times": {"this_property": ["r²SCAN+U single point with density of states, 2 runs (18 atoms, 48 k-points, 405-point k-mesh for the density of states, spin-polarised): 79 to 87 s each on 16 vCPUs (Intel Xeon).", "Of these, the runs added for the analysis of the shells (methods run: r²SCAN+U) used 23 vCPU-minutes.", "Of these, the runs added for the analysis of the band edges (methods run: r²SCAN+U) used 21 vCPU-minutes.", "A calculation may also rest on runs that weren't added for it."]}}